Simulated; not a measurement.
{"fragment": "SiCl", "formula": "SiCl", "face": "Ni(111)", "about": "Part of a network of reactions for the thermal atomic layer deposition of Ni on itself. The slab was cut from the crystal at rev-vdW-DF2's lattice (a = 3.497 Å), and is 6.1 Å thick, with its lowest 50% of atoms held. It's a magnet in rev-vdW-DF2, with up to 0.7 μB on an atom, and the learned potentials that proposed its structures take no spin. In rev-vdW-DF2's tests of this slab with Cl, CO and an adatom, a finer k-mesh than the energies' moved an energy of adsorption by up to 0.01 eV (0.8%), a wider cell (where the site was the same) by 0.007 eV (0.4%), and more held layers by 0.01 eV (0.6%), where the percentages are of those energies' mean size. r²SCAN+rVV10 makes the clean slab a stronger magnet than rev-vdW-DF2 does (0.81 μB an atom against 0.65), and can stand apart on it: counted from CH₄ and H₂, it puts a C atom 0.48 eV higher, against at most 0.13 on the pure metals without spin.", "method": "Plane-wave PAW DFT. rev-vdW-DF2 made the structures and vibrations, from starts that learned potentials proposed, and r²SCAN+rVV10, optB88-vdW and RPBE are single points on those structures. optB88-vdW is close kin to rev-vdW-DF2, so their agreement shows little, and RPBE has no dispersion, so it binds large fragments too weakly. A star marks what is adsorbed. Each fragment is alone in its cell on a clean face, where a film that grows is crowded and rough. Energies are electronic, with no zero-point energy unless they say so. The slab is Ni64, with its lowest 32 atoms held, in a cell of 0.85 nm² by 22.5 Å, with a dipole correction. Its k-mesh is 2×2 shifted for structures and 3×3 shifted for energies, which are extrapolated from a Gaussian smearing of 0.2 eV. Each energy had a search for lower electronic states. rev-vdW-DF2's also tested for a magnet, and the other methods have spin only where it found one. Free molecules and solids were relaxed in rev-vdW-DF2 too, in cells and meshes of their own, and each method has one cutoff for them and the slab. Atoms count as bonded within 1.22 times the sum of their covalent radii plus 0.1 Å, and hollows of different stacking aren't told apart. Wavenumbers are with the slab held still, so by the reduced mass the stretch of a bond to one of its atoms is too low, by up to about half where that atom is much the lighter.", "search": "The learned potential PET-MAD relaxed 40 starts, which were made by docking it at random sites. It then tried 16 changes to the lowest. Another learned potential relaxed 48 more starts. DFT relaxed 3 of the proposed structures.", "known_errors": ["Against 9 binding energies of H, O and small molecules on Ru, Rh and Ir, derived from measurements, the mean absolute error was 0.33 eV (29% of the mean size) in rev-vdW-DF2, 0.49 (43%) in r²SCAN+rVV10, 0.33 (29%) in optB88-vdW and 0.29 (25%) in RPBE. In rev-vdW-DF2, all of them were too strong. RPBE's error is mostly that of NH₃ and two alkanes, which it binds too weakly or not at all. In rev-vdW-DF2, 7 differences between them of over 0.2 eV (0.61 on average) were 25% off, and 100% had the right sign. So rev-vdW-DF2 missed our pass mark (0.2 eV and 25%, with differences under 50% off and 85% right in sign). Trends between faces are barely tested. No measured case had a halogen, a precursor or a large ligand, or was on Mo or a compound.", "A random 75 early fragments were searched again, about three times as hard and from another seed. In rev-vdW-DF2 that found a state over 0.1 eV lower (3% of a mean formation energy) in 6 of them, by at most 0.8 eV. The larger ones among them had had about 50 to 65 starts on PET-MAD, where later ones have 112."], "first_starts_that_became_something_else_on_PET-MAD": {"Cl* + Si*": 24}, "formation_energy_eV": {"reaction": "SiH4(g) + HCl(g) → SiCl* + 2.5 H2(g)", "rev-vdW-DF2": -2.25, "r²SCAN+rVV10": -2.2, "optB88-vdW": -2.19, "RPBE": -1.66, "range": "0.59 eV, 28% of their mean size (0.06 eV without RPBE)", "signs": "agree"}, "in_rev-vdW-DF2": {"bonded": "Si to 3 Ni", "bonds_to_the_slab_Å": {"Si1–Ni(s)": [2.18, 2.18, 2.18]}, "own_bonds_Å": {"Si1–Cl2": 2.05}, "bader_charge_e": 0.5, "bader_charges_e": {"Si1": 1.21, "Cl2": -0.71}, "work_function_eV": {"clean": 5.33, "with_it": 5.27}, "d_band_centre_of_the_bonded_atoms_when_clean_eV": -1.46, "moment_of_the_cell_μB": {"clean": 41.45, "with_it": 40.06}, "largest_move_of_a_slab_atom_Å": 0.07, "wavenumbers_cm-1": "52 53 201 203 218 603", "poses_and_their_eV_above_it_on_the_structures_mesh": [["Si to 3 Ni", 0.0], ["Si to 3 Ni", 0.02]], "structure_Å": "Si1 0.00 0.00 1.62; Cl2 0.00 0.00 3.67; Ni(s) -1.29 -0.75 0.02; Ni(s) 1.29 -0.74 0.03; Ni(s) 0.00 1.49 0.03"}, "run_times": ["a search for a fragment's poses with the learned potential PET-MAD (66 atoms): 211 s on 16 vCPUs (Intel Xeon).", "relaxations with a learned potential, and not DFT (66 atoms): 6 s on one shared H100.", "rev-vdW-DF2 relaxation of a slab, 4 runs (64 to 66 atoms): 78 to 305 s each on 16 vCPUs (AMD EPYC, Intel Xeon).", "rev-vdW-DF2 single point on a slab, with a search for lower electronic states, 3 runs (64 to 66 atoms): 124 to 168 s each on 16 vCPUs (AMD EPYC, Intel Xeon).", "r²SCAN+rVV10 single point on a slab, with a search for lower electronic states, 2 runs (64 to 66 atoms): 531 to 550 s each on 16 vCPUs (Intel Xeon).", "optB88-vdW single point on a slab, with a search for lower electronic states, 2 runs (64 to 66 atoms): 158 to 334 s each on 16 vCPUs (AMD EPYC, Intel Xeon).", "RPBE single point on a slab, with a search for lower electronic states, 2 runs (64 to 66 atoms): 172 to 316 s each on 16 vCPUs (Intel Xeon).", "rev-vdW-DF2 force constants of an adsorbate by finite differences in the DFT code (66 atoms): 634 s on 16 vCPUs (Intel Xeon)."]}